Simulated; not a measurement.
{"material": "Ti₂AlN on GaSb(110)", "family": "semiconductors under one contact", "design": {"semiconductor": "GaSb", "face": "(110)", "contact": "Ti2AlN"}, "name": "Ti₂AlN on GaSb(110)", "semiconductor": "GaSb", "semiconductor_face": "(110)", "contact": "Ti2AlN", "contact_structure": "MAX phase", "contact_space_group": "P6_3/mmc", "spin": "none, so any magnetic order is left out", "terminating_element": null, "segregated_element": null, "method": "Periodic cells of alternating semiconductor and contact, each with two interfaces and its own orientation of the contact, which takes the strain. The learned potential PET-MAD chose each cell's endings and arrangement. Our DFT code then relaxed all but the semiconductor's middle in r²SCAN (PAW, 480 eV). A barrier joins r²SCAN's Fermi level to the bulk's HSE06 band edges through the electrostatic potential in that middle, with spin–orbit coupling in the valence edge. It and the interface energy are means of the cell's two interfaces. The interface energy is against the bulk semiconductor and the strained contact, whose strain energy is the learned potential's, at the chemical potentials given, which are in the middle of any range that is left free, and against the pure element for any added atoms. That with no reservoir has each cell at the potentials that favour it least, of those that the two crystals allow. A relaxation has settled once its forces are under 0.12 eV/Å and the next step promises under 0.03 eV, or once they are under 0.35 eV/Å and two steps have gained under 0.03 eV.", "check_against_measurements": {"summary": "The calculated electron barriers were compared with 84 published values, for cleanly laid metals and a few silicides on 16 semiconductors, and their difference between two semiconductors under one contact was 0.42 eV off (root mean square), or 0.38 eV without two partly finished cases. Diamond, SiC, GaN and ZnO were then set aside, as their barriers had been 0.6 to 1.2 eV off in separate checks of changing the contact, and on the other eleven it was 0.30 eV off, against 0.58 eV for predicting none, with barriers that were 0.16 eV too low on average, and nearly 0.4 eV on ZnS, ZnTe and CdTe. The difference between two contacts on one III–V crystal was worse than predicting none, and so was that between two nitrides or other such compounds on Si or Ge. On Ge, counting a later comparison, six of the seven contacts that were calculated under 0.35 eV measure 0.49 to 0.60. The ordered alloys, InAs, GaSb, AlSb, AlP, BP, BAs, BeTe, CdSe, the polar faces of CdS, compound contacts on any of these but Si and Ge, hole barriers, interface energies and the effect of changing the face are unchecked.", "properties": {"electron barrier": {"bar": "missed, with an error in a change of 0.42 eV, against a bar of 0.40 and 1.50 for predicting no change, once two partly finished cases are counted", "least_change_taken_as_resolved": "0.45 eV"}}, "failed": {"a barrier's change between two contacts on one III–V crystal": "an error in a change of 0.22 eV, against a bar of 0.40 and 0.17 for predicting no change", "a barrier's change between two nitrides or other such compounds on Si or Ge": "an error in a change of 0.36 eV, against a bar of 0.40 and 0.26 for predicting no change"}}, "notes": ["every interface is clean and at 0 K; the search lets the outer 3 to 4 Å of each crystal mix, which for a reactive metal can take up most or all of the contact, as that may be only 11 Å thick", "the search is short and can miss the lowest arrangement, and the barriers have no image lowering or band bending", "the k-mesh is shifted to leave out the zone's centre, so states at a band's very edge aren't sampled; a negative barrier means that the Fermi level lies in the band, and its size is rough", "VASP supplied the band edges' small steps from the k-mesh to the true extrema, and the spin–orbit shift"], "caution": "Some of these results are doubtful; see the notes after them.", "electron_barrier_eV": 0.35, "hole_barrier_eV": 0.18, "hse06_band_gap_eV": 0.54, "interface_energy_J_per_m2": -0.48, "interface_energy_with_no_reservoir_J_per_m2": 1.5, "values_are": "means over the cells", "cells_without_a_result": 0, "barrier_standard_error_eV": 0.09, "barrier_standard_error_is": "from the difference between a cell's two interfaces", "chemical_potentials_against_the_elements_eV": {"Ga": -0.23, "Sb": -0.23, "Ti": -0.86, "Al": -1.73, "N": -1.73}, "cells": [{"contact_face": "(0001)", "contact_strains_percent": [0.4, -5.9], "area_angstrom2": 79.8, "formula": "Al22Ga39N33Sb42Ti66", "electron_barrier_eV": 0.41, "hole_barrier_eV": 0.13, "interface_energy_J_per_m2": -0.56, "rough_electron_barriers_at_the_semiconductors_upper_and_lower_faces_from_the_field_in_its_middle_eV": [0.15, 0.67], "depth_of_the_deepest_atom_whose_bonding_differs_from_the_bulks_angstrom": 4.2, "k_mesh": [4, 4, 1], "largest_force_eV_per_angstrom": 0.066, "relaxation_settled": true, "thickest_mixed_layer_angstrom": 0.0, "contact_atoms": 121, "contact_atoms_over_3.6_angstrom_from_the_semiconductors": 88, "structure_from_the_learned_potential": {"lattice_angstrom": [[4.336, 6.132, 0.0], [-8.672, 6.132, 0.0], [0.515, 1.89, 47.105]], "species": ["Ti", "Ti", "Ti", "Ti", "Ti", "Ti", "Ti", "Ti", "Ti", "Ti", "Ti", "N", "N", "N", "N", "N", "N", "N", "N", "N", "N", "N", "Ti", "Ti", "Ti", "Ti", "Ti", "Ti", "Ti", "Ti", "Ti", "Ti", "Ti", "Ga", "Ga", "Ga", "Ga", "Sb", "Sb", "Sb", "Sb", "Sb", "Sb", "Ga", "Ga", "Sb", "Sb", "Ga", "Ga", "Sb", "Sb", "Ga", "Sb", "Sb", "Sb", "Ga", "Ga", "Ga", "Sb", "Sb", "Sb", "Ga", "Ga", "Ga", "Sb", "Sb", "Sb", "Ga", "Ga", "Ga", "Sb", "Sb", "Sb", "Ga", "Ga", "Ga", "Sb", "Sb", "Sb", "Ga", "Ga", "Ga", "Sb", "Sb", "Sb", "Ga", "Ga", "Ga", "Ga", "Sb", "Ga", "Ga", "Sb", "Sb", "Ga", "Sb", "Sb", "Ga", "Ga", "Sb", "Ga", "Ga", "Sb", "Sb", "Sb", "Ga", "Sb", "Sb", "Sb", "Sb", "Ga", "Ga", "Sb", "Ga", "Ti", "Ti", "Ti", "Ti", "Ti", "Ti", "Ti", "Ti", "Ti", "Ti", "Ti", "N", "N", "N", "N", "N", "N", "N", "N", "N", "N", "N", "Ti", "Ti", "Ti", "Ti", "Ti", "Ti", "Ti", "Ti", "Ti", "Ti", "Ti", "Al", "Al", "Al", "Al", "Al", "Al", "Al", "Al", "Al", "Al", "Al", "Ti", "Ti", "Ti", "Ti", "Ti", "Ti", "Ti", "Ti", "Ti", "Ti", "Ti", "N", "N", "N", "N", "N", "N", "N", "N", "N", "N", "N", "Ti", "Ti", "Ti", "Ti", "Ti", "Ti", "Ti", "Ti", "Ti", "Ti", "Ti", "Al", "Al", "Al", "Al", "Al", "Al", "Al", "Al", "Al", "Al", "Al"], "cartesian_positions_angstrom": [[-1.834, 5.136, -16.65], [0.95, 5.722, -16.649], [-3.786, 7.384, -16.646], [0.152, 2.914, -16.637], [-6.561, 6.821, -16.633], [-4.577, 4.573, -16.628], [-5.753, 9.607, -16.624], [-1.023, 7.942, -16.623], [-3.007, 10.169, -16.615], [3.696, 6.265, -16.614], [-2.623, 2.358, -16.6], [1.348, 4.048, -15.491], [-0.645, 6.276, -15.491], [-3.399, 5.709, -15.474], [-5.363, 7.964, -15.467], [-2.607, 8.509, -15.46], [-6.162, 5.169, -15.457], [-1.431, 3.484, -15.444], [0.557, 1.262, -15.442], [-4.567, 10.738, -15.44], [2.115, 6.842, -15.404], [0.154, 9.06, -15.388], [-0.233, 4.641, -14.352], [-4.974, 6.288, -14.334], [-2.218, 6.822, -14.28], [-1.007, 1.854, -14.262], [-1.42, 9.659, -14.255], [2.511, 5.159, -14.256], [-6.944, 8.538, -14.215], [0.507, 7.363, -14.194], [-4.167, 9.075, -14.191], [-7.744, 5.738, -14.186], [-2.975, 4.081, -14.174], [-1.436, 5.513, -12.14], [-4.476, 5.006, -12.135], [1.188, 4.593, -12.114], [-4.842, 10.832, -12.001], [-2.641, 2.157, -11.994], [-2.104, 8.292, -11.982], [-5.314, 7.684, -11.927], [0.389, 1.297, -11.851], [-0.211, 4.75, -9.896], [-4.43, 4.652, -9.54], [-2.292, 3.112, -9.531], [-2.284, 9.316, -9.473], [-4.698, 10.305, -9.39], [-6.505, 7.944, -7.788], [-8.51, 6.141, -7.651], [0.031, 6.156, -7.571], [2.244, 7.586, -7.536], [-2.164, 7.597, -7.513], [-4.477, 6.32, -7.446], [-4.336, 4.599, -5.42], [-4.336, 10.731, -5.42], [0.0, 4.599, -5.42], [-2.168, 9.198, -5.42], [-6.504, 9.198, -5.42], [-2.168, 3.066, -5.42], [-2.168, 7.665, -3.252], [-6.504, 7.665, -3.252], [-2.168, 1.533, -3.252], [-4.336, 6.132, -3.252], [-4.336, 12.264, -3.252], [0.0, 6.132, -3.252], [-4.336, 4.599, -1.084], [-4.336, 10.731, -1.084], [0.0, 4.599, -1.084], [-2.168, 9.198, -1.084], [-6.504, 9.198, -1.084], [-2.168, 3.066, -1.084], [-2.168, 7.665, 1.084], [-6.504, 7.665, 1.084], [-2.168, 1.533, 1.084], [-4.336, 6.132, 1.084], [4.336, 6.132, 1.084], [0.0, 6.132, 1.084], [-4.336, 4.599, 3.252], [-4.336, 10.731, 3.252], [0.0, 4.599, 3.252], [-2.168, 9.198, 3.252], [-6.504, 9.198, 3.252], [-2.168, 3.066, 3.252], [-2.168, 7.665, 5.42], [-6.504, 7.665, 5.42], [-2.168, 1.533, 5.42], [-4.336, 6.132, 5.42], [4.336, 6.132, 5.42], [0.0, 6.132, 5.42], [-2.16, 9.238, 7.554], [-0.0, 4.575, 7.577], [-2.172, 3.058, 7.585], [-6.509, 9.179, 7.598], [-4.345, 10.726, 7.606], [-4.327, 4.627, 7.617], [-0.013, 6.144, 9.693], [2.191, 7.572, 9.71], [-2.126, 7.681, 9.704], [-4.336, 6.252, 9.736], [-4.3, 12.198, 9.822], [-6.556, 7.69, 9.816], [-2.208, 3.156, 11.67], [-2.033, 9.22, 11.824], [-4.301, 4.715, 11.895], [-0.154, 4.745, 11.923], [-4.307, 10.541, 11.949], [1.987, 3.105, 11.998], [-7.439, 7.75, 14.267], [-1.84, 2.592, 14.363], [-1.296, 8.454, 14.382], [-4.412, 7.864, 14.398], [-0.925, 5.486, 14.47], [-3.866, 11.133, 14.482], [2.023, 5.627, 14.489], [-3.962, 5.084, 14.532], [-6.825, 5.953, 16.574], [-3.268, 9.275, 16.579], [-2.095, 4.262, 16.622], [-6.031, 8.717, 16.629], [-0.134, 2.046, 16.666], [-4.839, 3.7, 16.673], [1.456, 7.572, 16.678], [-1.307, 7.014, 16.703], [0.652, 4.838, 16.732], [-4.06, 6.463, 16.75], [3.432, 5.362, 16.779], [-2.085, 10.404, 17.812], [-5.635, 7.068, 17.84], [1.06, 3.155, 17.856], [-2.873, 7.618, 17.857], [-8.38, 6.514, 17.858], [-4.837, 9.836, 17.858], [-0.123, 8.164, 17.87], [-1.706, 2.586, 17.884], [-3.665, 4.814, 17.915], [-0.917, 5.375, 17.922], [1.849, 5.938, 17.937], [-3.64, 10.971, 19.036], [-7.199, 7.63, 19.037], [-4.447, 8.196, 19.038], [-1.7, 8.75, 19.042], [-5.262, 5.398, 19.045], [-3.27, 3.162, 19.057], [-0.512, 3.717, 19.064], [-2.483, 5.952, 19.075], [-1.284, 0.94, 19.076], [2.254, 4.262, 19.077], [0.276, 6.52, 19.084], [3.448, 5.411, 21.316], [-6.015, 8.755, 21.313], [-6.81, 5.976, 21.309], [1.471, 7.65, 21.321], [0.68, 4.856, 21.32], [-0.1, 2.07, 21.316], [-4.843, 3.748, 21.31], [-1.296, 7.1, 21.318], [-2.081, 4.3, 21.317], [-3.261, 9.322, 21.306], [-4.058, 6.536, 21.312], [2.25, 4.278, 23.574], [-7.211, 7.623, 23.576], [-3.664, 10.968, 23.575], [0.277, 6.509, 23.574], [-0.511, 3.721, 23.574], [-1.298, 0.933, 23.574], [-1.695, 8.74, 23.575], [-2.483, 5.953, 23.572], [-3.271, 3.164, 23.574], [-4.452, 8.181, 23.575], [-5.242, 5.395, 23.574], [1.85, 5.938, 24.763], [1.063, 3.151, 24.764], [-8.398, 6.496, 24.764], [-0.121, 8.169, 24.764], [-0.909, 5.381, 24.762], [-1.698, 2.593, 24.762], [-2.092, 10.399, 24.765], [-2.88, 7.612, 24.764], [-3.669, 4.824, 24.762], [-4.85, 9.841, 24.765], [-5.638, 7.054, 24.765], [3.425, 5.366, 25.957], [-6.036, 8.711, 25.959], [-6.824, 5.924, 25.958], [1.454, 7.596, 25.957], [0.665, 4.808, 25.957], [-0.123, 2.022, 25.956], [-4.853, 3.694, 25.956], [-1.306, 7.038, 25.957], [-2.094, 4.251, 25.954], [-3.276, 9.268, 25.959], [-4.065, 6.48, 25.957], [2.237, 4.234, 28.214], [-7.228, 7.58, 28.218], [-3.676, 10.926, 28.213], [0.267, 6.462, 28.208], [-0.528, 3.674, 28.219], [3.03, 7.023, 28.212], [-1.704, 8.696, 28.211], [-2.496, 5.897, 28.213], [-3.283, 3.126, 28.213], [-4.466, 8.131, 28.213], [-5.255, 5.347, 28.214]]}, "structure_relaxed_in_r2scan": {"lattice_angstrom": [[4.336, 6.132, 0.0], [-8.672, 6.132, 0.0], [0.529, 1.889, 47.132]], "species": ["Ti", "Ti", "Ti", "Ti", "Ti", "Ti", "Ti", "Ti", "Ti", "Ti", "Ti", "N", "N", "N", "N", "N", "N", "N", "N", "N", "N", "N", "Ti", "Ti", "Ti", "Ti", "Ti", "Ti", "Ti", "Ti", "Ti", "Ti", "Ti", "Ga", "Ga", "Ga", "Ga", "Sb", "Sb", "Sb", "Sb", "Sb", "Sb", "Ga", "Ga", "Sb", "Sb", "Ga", "Ga", "Sb", "Sb", "Ga", "Sb", "Sb", "Sb", "Ga", "Ga", "Ga", "Sb", "Sb", "Sb", "Ga", "Ga", "Ga", "Sb", "Sb", "Sb", "Ga", "Ga", "Ga", "Sb", "Sb", "Sb", "Ga", "Ga", "Ga", "Sb", "Sb", "Sb", "Ga", "Ga", "Ga", "Sb", "Sb", "Sb", "Ga", "Ga", "Ga", "Ga", "Sb", "Ga", "Ga", "Sb", "Sb", "Ga", "Sb", "Sb", "Ga", "Ga", "Sb", "Ga", "Ga", "Sb", "Sb", "Sb", "Ga", "Sb", "Sb", "Sb", "Sb", "Ga", "Ga", "Sb", "Ga", "Ti", "Ti", "Ti", "Ti", "Ti", "Ti", "Ti", "Ti", "Ti", "Ti", "Ti", "N", "N", "N", "N", "N", "N", "N", "N", "N", "N", "N", "Ti", "Ti", "Ti", "Ti", "Ti", "Ti", "Ti", "Ti", "Ti", "Ti", "Ti", "Al", "Al", "Al", "Al", "Al", "Al", "Al", "Al", "Al", "Al", "Al", "Ti", "Ti", "Ti", "Ti", "Ti", "Ti", "Ti", "Ti", "Ti", "Ti", "Ti", "N", "N", "N", "N", "N", "N", "N", "N", "N", "N", "N", "Ti", "Ti", "Ti", "Ti", "Ti", "Ti", "Ti", "Ti", "Ti", "Ti", "Ti", "Al", "Al", "Al", "Al", "Al", "Al", "Al", "Al", "Al", "Al", "Al"], "cartesian_positions_angstrom": [[-1.846, 5.14, -16.637], [0.927, 5.718, -16.649], [-3.797, 7.387, -16.652], [0.133, 2.916, -16.655], [-6.574, 6.824, -16.655], [-4.586, 4.573, -16.638], [-5.774, 9.607, -16.638], [-1.039, 7.938, -16.631], [-3.018, 10.162, -16.64], [3.682, 6.271, -16.64], [-2.64, 2.357, -16.607], [1.333, 4.047, -15.484], [-0.658, 6.276, -15.459], [-3.412, 5.714, -15.461], [-5.37, 7.967, -15.469], [-2.616, 8.507, -15.45], [-6.175, 5.171, -15.467], [-1.438, 3.473, -15.439], [0.551, 1.261, -15.453], [-4.582, 10.746, -15.461], [2.103, 6.835, -15.409], [0.142, 9.057, -15.378], [-0.232, 4.622, -14.332], [-4.985, 6.301, -14.342], [-2.229, 6.834, -14.256], [-1.005, 1.834, -14.265], [-1.444, 9.675, -14.277], [2.518, 5.162, -14.277], [-6.938, 8.536, -14.226], [0.506, 7.377, -14.191], [-4.165, 9.095, -14.213], [-7.746, 5.737, -14.233], [-2.97, 4.078, -14.189], [-1.594, 5.478, -12.099], [-4.509, 4.978, -12.138], [1.241, 4.802, -12.086], [-4.779, 10.901, -12.044], [-2.591, 2.217, -11.998], [-1.972, 8.307, -11.984], [-5.192, 7.744, -11.962], [0.46, 1.38, -11.884], [-0.242, 4.761, -9.9], [-4.412, 4.635, -9.53], [-2.272, 3.082, -9.5], [-2.241, 9.288, -9.455], [-4.634, 10.356, -9.455], [-6.516, 7.93, -7.766], [-8.5, 6.127, -7.628], [0.02, 6.139, -7.582], [2.246, 7.554, -7.509], [-2.169, 7.582, -7.49], [-4.48, 6.307, -7.46], [-4.336, 4.599, -5.42], [-4.336, 10.731, -5.42], [0.0, 4.599, -5.42], [-2.168, 9.198, -5.42], [-6.504, 9.198, -5.42], [-2.168, 3.066, -5.42], [-2.168, 7.665, -3.252], [-6.504, 7.665, -3.252], [-2.168, 1.533, -3.252], [-4.336, 6.132, -3.252], [-4.336, 12.264, -3.252], [0.0, 6.132, -3.252], [-4.336, 4.599, -1.084], [-4.336, 10.731, -1.084], [0.0, 4.599, -1.084], [-2.168, 9.198, -1.084], [-6.504, 9.198, -1.084], [-2.168, 3.066, -1.084], [-2.168, 7.665, 1.084], [-6.504, 7.665, 1.084], [-2.168, 1.533, 1.084], [-4.336, 6.132, 1.084], [4.336, 6.132, 1.084], [0.0, 6.132, 1.084], [-4.336, 4.599, 3.252], [-4.336, 10.731, 3.252], [0.0, 4.599, 3.252], [-2.168, 9.198, 3.252], [-6.504, 9.198, 3.252], [-2.168, 3.066, 3.252], [-2.168, 7.665, 5.42], [-6.504, 7.665, 5.42], [-2.168, 1.533, 5.42], [-4.336, 6.132, 5.42], [4.336, 6.132, 5.42], [0.0, 6.132, 5.42], [-2.161, 9.239, 7.554], [0.002, 4.566, 7.564], [-2.173, 3.049, 7.596], [-6.511, 9.17, 7.598], [-4.349, 10.725, 7.606], [-4.325, 4.632, 7.618], [-0.006, 6.135, 9.669], [2.192, 7.578, 9.728], [-2.122, 7.674, 9.682], [-4.328, 6.244, 9.741], [-4.314, 12.18, 9.825], [-6.561, 7.675, 9.804], [-2.201, 3.144, 11.704], [-2.038, 9.201, 11.807], [-4.313, 4.692, 11.869], [-0.178, 4.784, 11.918], [-4.33, 10.519, 11.954], [1.93, 3.114, 11.964], [-7.397, 7.808, 14.265], [-1.88, 2.62, 14.368], [-1.355, 8.494, 14.381], [-4.406, 7.872, 14.389], [-0.937, 5.53, 14.464], [-3.857, 11.116, 14.48], [2.034, 5.725, 14.471], [-4.055, 5.052, 14.502], [-6.819, 5.956, 16.563], [-3.272, 9.272, 16.587], [-2.097, 4.269, 16.597], [-6.042, 8.71, 16.629], [-0.149, 2.039, 16.633], [-4.834, 3.69, 16.652], [1.459, 7.57, 16.68], [-1.3, 7.012, 16.682], [0.647, 4.825, 16.694], [-4.054, 6.448, 16.726], [3.415, 5.36, 16.767], [-2.079, 10.41, 17.79], [-5.636, 7.064, 17.825], [1.059, 3.147, 17.834], [-2.865, 7.617, 17.835], [-8.373, 6.512, 17.836], [-4.838, 9.833, 17.836], [-0.12, 8.168, 17.854], [-1.702, 2.595, 17.862], [-3.656, 4.803, 17.882], [-0.916, 5.375, 17.89], [1.848, 5.931, 17.908], [-3.638, 10.966, 19.018], [-7.198, 7.628, 19.019], [-4.44, 8.194, 19.022], [-1.691, 8.749, 19.03], [-5.255, 5.395, 19.029], [-3.262, 3.165, 19.041], [-0.498, 3.713, 19.042], [-2.477, 5.949, 19.052], [-1.283, 0.94, 19.067], [2.256, 4.264, 19.068], [0.286, 6.512, 19.065], [3.466, 5.445, 21.31], [-5.992, 8.787, 21.308], [-6.793, 6.006, 21.302], [1.495, 7.688, 21.317], [0.699, 4.897, 21.313], [-0.078, 2.112, 21.307], [-4.822, 3.787, 21.304], [-1.274, 7.136, 21.309], [-2.061, 4.336, 21.308], [-3.244, 9.363, 21.302], [-4.037, 6.572, 21.302], [2.254, 4.275, 23.572], [-7.206, 7.621, 23.574], [-3.66, 10.966, 23.574], [0.282, 6.506, 23.572], [-0.507, 3.719, 23.574], [-1.293, 0.933, 23.57], [-1.69, 8.738, 23.572], [-2.48, 5.953, 23.57], [-3.266, 3.162, 23.574], [-4.447, 8.179, 23.572], [-5.236, 5.394, 23.572], [1.853, 5.937, 24.767], [1.066, 3.15, 24.768], [-8.395, 6.496, 24.768], [-0.118, 8.166, 24.767], [-0.907, 5.38, 24.765], [-1.694, 2.591, 24.769], [-2.087, 10.397, 24.767], [-2.876, 7.61, 24.768], [-3.665, 4.823, 24.767], [-4.846, 9.838, 24.769], [-5.635, 7.053, 24.768], [3.425, 5.368, 25.96], [-6.034, 8.712, 25.964], [-6.823, 5.924, 25.96], [1.454, 7.598, 25.964], [0.665, 4.809, 25.963], [-0.122, 2.023, 25.965], [-4.852, 3.696, 25.964], [-1.304, 7.037, 25.961], [-2.093, 4.253, 25.962], [-3.274, 9.268, 25.966], [-4.064, 6.482, 25.963], [2.216, 4.191, 28.221], [-7.244, 7.539, 28.224], [-3.693, 10.883, 28.223], [0.248, 6.427, 28.224], [-0.549, 3.633, 28.229], [3.011, 6.977, 28.225], [-1.714, 8.647, 28.227], [-2.51, 5.851, 28.229], [-3.3, 3.086, 28.228], [-4.477, 8.088, 28.229], [-5.273, 5.295, 28.227]]}}, {"contact_face": "(0001)", "contact_strains_percent": [0.4, -5.9], "area_angstrom2": 79.8, "formula": "Al33Ga35N44Sb37Ti88", "electron_barrier_eV": 0.26, "hole_barrier_eV": 0.27, "interface_energy_J_per_m2": -0.45, "rough_electron_barriers_at_the_semiconductors_upper_and_lower_faces_from_the_field_in_its_middle_eV": [0.32, 0.21], "k_mesh": [4, 4, 1], "largest_force_eV_per_angstrom": 0.093, "relaxation_settled": true, "thickest_mixed_layer_angstrom": 0.0, "contact_atoms": 165, "contact_atoms_over_3.6_angstrom_from_the_semiconductors": 131, "structure_from_the_learned_potential": {"lattice_angstrom": [[4.336, 6.132, 0.0], [-8.672, 6.132, 0.0], [3.213, -3.097, 50.04]], "species": ["Ti", "Ti", "Ti", "Ti", "Ti", "Ti", "Ti", "Ti", "Ti", "Ti", "Ti", "N", "N", "N", "N", "N", "N", "N", "N", "N", "N", "N", "Ti", "Ti", "Ti", "Ti", "Ti", "Ti", "Ti", "Ti", "Ti", "Ti", "Ti", "Ga", "Ga", "Ga", "Sb", "Ga", "Sb", "Sb", "Sb", "Sb", "Ga", "Sb", "Sb", "Sb", "Ga", "Ga", "Sb", "Ga", "Ga", "Sb", "Ga", "Sb", "Sb", "Sb", "Sb", "Ga", "Ga", "Ga", "Sb", "Sb", "Sb", "Ga", "Ga", "Ga", "Sb", "Sb", "Sb", "Ga", "Ga", "Ga", "Sb", "Sb", "Sb", "Ga", "Ga", "Ga", "Sb", "Sb", "Sb", "Ga", "Ga", "Ga", "Sb", "Sb", "Sb", "Ga", "Ga", "Ga", "Ga", "Sb", "Sb", "Ga", "Sb", "Ga", "Sb", "Sb", "Sb", "Ga", "Sb", "Sb", "Ga", "Ga", "Ga", "Ti", "Ti", "Ti", "Ti", "Ti", "Ti", "Ti", "Ti", "Ti", "Ti", "Ti", "N", "N", "N", "N", "N", "N", "N", "N", "N", "N", "N", "Ti", "Ti", "Ti", "Ti", "Ti", "Ti", "Ti", "Ti", "Ti", "Ti", "Ti", "Al", "Al", "Al", "Al", "Al", "Al", "Al", "Al", "Al", "Al", "Al", "Ti", "Ti", "Ti", "Ti", "Ti", "Ti", "Ti", "Ti", "Ti", "Ti", "Ti", "N", "N", "N", "N", "N", "N", "N", "N", "N", "N", "N", "Ti", "Ti", "Ti", "Ti", "Ti", "Ti", "Ti", "Ti", "Ti", "Ti", "Ti", "Al", "Al", "Al", "Al", "Al", "Al", "Al", "Al", "Al", "Al", "Al", "Ti", "Ti", "Ti", "Ti", "Ti", "Ti", "Ti", "Ti", "Ti", "Ti", "Ti", "N", "N", "N", "N", "N", "N", "N", "N", "N", "N", "N", "Ti", "Ti", "Ti", "Ti", "Ti", "Ti", "Ti", "Ti", "Ti", "Ti", "Ti", "Al", "Al", "Al", "Al", "Al", "Al", "Al", "Al", "Al", "Al", "Al"], "cartesian_positions_angstrom": [[1.197, 4.461, -16.945], [-7.09, 7.811, -16.944], [3.559, 6.142, -16.933], [-6.688, 5.017, -16.93], [0.791, 7.262, -16.929], [-4.317, 6.705, -16.938], [-4.713, 9.48, -16.928], [-1.181, 2.8, -16.918], [-1.571, 5.582, -16.92], [-3.935, 3.904, -16.916], [-1.96, 8.367, -16.916], [1.872, 5.962, -15.771], [-6.413, 9.303, -15.768], [-6.02, 6.518, -15.776], [-4.046, 10.99, -15.766], [-0.113, 1.513, -15.746], [-0.507, 4.291, -15.76], [-3.259, 5.403, -15.761], [-2.867, 2.615, -15.734], [-1.298, 9.862, -15.723], [-0.898, 7.08, -15.725], [-3.648, 8.192, -15.719], [0.18, 5.767, -14.602], [-5.363, 7.999, -14.577], [-4.941, 5.242, -14.57], [0.563, 3.012, -14.543], [2.948, 4.646, -14.534], [-7.719, 6.355, -14.536], [-2.998, 9.698, -14.533], [2.514, 7.446, -14.529], [-0.244, 8.582, -14.516], [-2.584, 6.885, -14.53], [-2.22, 4.124, -14.466], [-6.203, 9.135, -12.336], [-0.781, 4.727, -12.324], [-3.995, 10.987, -12.312], [1.729, 5.771, -12.273], [-3.299, 5.577, -12.269], [-2.092, 8.378, -12.259], [-5.936, 6.397, -12.231], [-0.102, 1.683, -12.186], [-3.128, 2.631, -12.172], [2.167, 3.086, -9.865], [-0.149, 4.443, -9.682], [-4.289, 10.67, -9.689], [-4.209, 4.79, -9.703], [-2.041, 9.344, -9.694], [-2.314, 3.016, -9.464], [-6.5, 7.728, -7.646], [-0.081, 6.074, -7.6], [-8.601, 6.153, -7.587], [-2.117, 7.708, -7.606], [-4.323, 6.251, -7.518], [2.127, 7.492, -7.491], [-4.336, 4.599, -5.42], [-4.336, 10.731, -5.42], [0.0, 4.599, -5.42], [-2.168, 9.198, -5.42], [-6.504, 9.198, -5.42], [-2.168, 3.066, -5.42], [-2.168, 7.665, -3.252], [-6.504, 7.665, -3.252], [-2.168, 1.533, -3.252], [-4.336, 6.132, -3.252], [-4.336, 12.264, -3.252], [0.0, 6.132, -3.252], [-4.336, 4.599, -1.084], [-4.336, 10.731, -1.084], [0.0, 4.599, -1.084], [-2.168, 9.198, -1.084], [-6.504, 9.198, -1.084], [-2.168, 3.066, -1.084], [-2.168, 7.665, 1.084], [-6.504, 7.665, 1.084], [-2.168, 1.533, 1.084], [-4.336, 6.132, 1.084], [4.336, 6.132, 1.084], [0.0, 6.132, 1.084], [-4.336, 4.599, 3.252], [-4.336, 10.731, 3.252], [0.0, 4.599, 3.252], [-2.168, 9.198, 3.252], [-6.504, 9.198, 3.252], [-2.168, 3.066, 3.252], [-2.168, 7.665, 5.42], [-6.504, 7.665, 5.42], [-2.168, 1.533, 5.42], [-4.336, 6.132, 5.42], [4.336, 6.132, 5.42], [0.0, 6.132, 5.42], [2.06, 3.174, 7.46], [-4.237, 4.532, 7.527], [-0.083, 4.68, 7.524], [-2.09, 9.17, 7.572], [-4.351, 10.606, 7.602], [-2.109, 3.004, 7.644], [-0.954, 8.15, 10.08], [-3.944, 7.725, 10.094], [2.206, 6.629, 10.137], [-0.326, 5.384, 10.101], [1.486, 2.556, 10.096], [-6.553, 5.768, 10.141], [-3.838, 4.844, 10.172], [-1.793, 3.227, 10.194], [-4.661, 10.65, 10.28], [-2.119, 4.892, 12.323], [-5.281, 8.852, 12.343], [0.237, 6.608, 12.392], [-4.483, 3.26, 12.401], [-4.86, 6.052, 12.389], [0.576, 3.804, 12.36], [-2.933, 10.504, 12.424], [-7.635, 7.138, 12.417], [-2.502, 7.714, 12.473], [-1.756, 2.088, 12.507], [2.986, 5.477, 12.52], [-5.955, 7.336, 13.568], [-5.553, 4.554, 13.591], [-3.184, 6.213, 13.594], [-2.798, 3.431, 13.612], [-0.442, 5.106, 13.604], [-3.591, 8.994, 13.606], [2.302, 3.969, 13.602], [-0.049, 2.311, 13.6], [-3.977, 11.783, 13.634], [-0.82, 7.896, 13.646], [1.912, 6.759, 13.694], [-3.861, 4.725, 14.787], [-1.504, 6.382, 14.789], [-4.27, 7.508, 14.786], [-1.107, 3.61, 14.795], [1.648, 2.483, 14.785], [-6.617, 5.84, 14.798], [-1.891, 9.197, 14.804], [-4.655, 10.278, 14.807], [1.243, 5.255, 14.808], [0.855, 8.074, 14.822], [-0.697, 0.817, 14.836], [-4.931, 6.012, 17.053], [-5.331, 8.792, 17.053], [0.582, 3.772, 17.058], [-2.176, 4.895, 17.054], [-2.962, 10.471, 17.058], [2.948, 5.445, 17.064], [0.184, 6.563, 17.059], [-2.572, 7.682, 17.051], [-7.684, 7.125, 17.062], [-1.78, 2.111, 17.065], [-4.542, 3.229, 17.059], [-3.87, 4.719, 19.32], [-4.264, 7.505, 19.319], [1.65, 2.488, 19.322], [-1.111, 3.604, 19.321], [-1.899, 9.178, 19.318], [-4.658, 10.292, 19.319], [1.254, 5.275, 19.32], [-1.506, 6.39, 19.319], [-6.628, 5.833, 19.32], [-0.716, 0.816, 19.319], [0.86, 8.063, 19.318], [-3.2, 6.214, 20.51], [-3.593, 9.001, 20.509], [2.319, 3.984, 20.51], [-0.44, 5.1, 20.51], [-5.564, 4.541, 20.509], [-3.987, 11.788, 20.509], [1.925, 6.772, 20.508], [-0.835, 7.887, 20.508], [-5.958, 7.329, 20.51], [-0.046, 2.312, 20.51], [-2.806, 3.427, 20.509], [-4.894, 6.036, 21.703], [-5.288, 8.823, 21.703], [0.624, 3.806, 21.703], [-2.135, 4.921, 21.703], [-2.923, 10.496, 21.702], [2.99, 5.479, 21.702], [0.23, 6.594, 21.702], [-2.529, 7.708, 21.702], [-7.654, 7.151, 21.703], [-1.741, 2.134, 21.702], [-4.5, 3.249, 21.702], [-3.825, 4.747, 23.956], [-4.219, 7.535, 23.956], [1.694, 2.518, 23.956], [-1.066, 3.633, 23.956], [-1.854, 9.207, 23.956], [-4.613, 10.322, 23.956], [1.299, 5.305, 23.956], [-1.46, 6.42, 23.956], [-6.584, 5.862, 23.956], [-0.672, 0.845, 23.956], [0.905, 8.092, 23.956], [-4.894, 6.031, 26.214], [-5.288, 8.818, 26.214], [0.624, 3.801, 26.213], [-2.135, 4.916, 26.214], [-2.924, 10.491, 26.214], [2.99, 5.473, 26.213], [0.23, 6.589, 26.213], [-2.529, 7.704, 26.214], [-7.654, 7.146, 26.214], [-1.741, 2.129, 26.214], [-4.5, 3.244, 26.214], [-3.2, 6.21, 27.403], [-3.594, 8.998, 27.403], [2.319, 3.98, 27.402], [-0.44, 5.095, 27.402], [-5.565, 4.538, 27.403], [-3.988, 11.785, 27.402], [1.925, 6.767, 27.402], [-0.834, 7.883, 27.403], [-5.959, 7.325, 27.403], [-0.046, 2.308, 27.402], [-2.805, 3.423, 27.403], [-3.869, 4.715, 28.595], [-4.264, 7.503, 28.596], [1.649, 2.485, 28.595], [-1.109, 3.6, 28.595], [-1.898, 9.175, 28.596], [-4.658, 10.29, 28.595], [1.256, 5.273, 28.594], [-1.503, 6.388, 28.594], [-6.63, 5.83, 28.595], [-0.716, 0.813, 28.595], [0.862, 8.06, 28.595], [-4.943, 6.005, 30.848], [-5.334, 8.795, 30.85], [0.585, 3.777, 30.85], [-2.176, 4.892, 30.847], [-2.97, 10.468, 30.852], [2.945, 5.45, 30.853], [0.19, 6.561, 30.85], [-2.569, 7.678, 30.849], [-7.699, 7.122, 30.855], [-1.78, 2.103, 30.851], [-4.542, 3.217, 30.848]]}, "structure_relaxed_in_r2scan": {"lattice_angstrom": [[4.336, 6.132, 0.0], [-8.672, 6.132, 0.0], [3.219, -3.088, 50.066]], "species": ["Ti", "Ti", "Ti", "Ti", "Ti", "Ti", "Ti", "Ti", "Ti", "Ti", "Ti", "N", "N", "N", "N", "N", "N", "N", "N", "N", "N", "N", "Ti", "Ti", "Ti", "Ti", "Ti", "Ti", "Ti", "Ti", "Ti", "Ti", "Ti", "Ga", "Ga", "Ga", "Sb", "Ga", "Sb", "Sb", "Sb", "Sb", "Ga", "Sb", "Sb", "Sb", "Ga", "Ga", "Sb", "Ga", "Ga", "Sb", "Ga", "Sb", "Sb", "Sb", "Sb", "Ga", "Ga", "Ga", "Sb", "Sb", "Sb", "Ga", "Ga", "Ga", "Sb", "Sb", "Sb", "Ga", "Ga", "Ga", "Sb", "Sb", "Sb", "Ga", "Ga", "Ga", "Sb", "Sb", "Sb", "Ga", "Ga", "Ga", "Sb", "Sb", "Sb", "Ga", "Ga", "Ga", "Ga", "Sb", "Sb", "Ga", "Sb", "Ga", "Sb", "Sb", "Sb", "Ga", "Sb", "Sb", "Ga", "Ga", "Ga", "Ti", "Ti", "Ti", "Ti", "Ti", "Ti", "Ti", "Ti", "Ti", "Ti", "Ti", "N", "N", "N", "N", "N", "N", "N", "N", "N", "N", "N", "Ti", "Ti", "Ti", "Ti", "Ti", "Ti", "Ti", "Ti", "Ti", "Ti", "Ti", "Al", "Al", "Al", "Al", "Al", "Al", "Al", "Al", "Al", "Al", "Al", "Ti", "Ti", "Ti", "Ti", "Ti", "Ti", "Ti", "Ti", "Ti", "Ti", "Ti", "N", "N", "N", "N", "N", "N", "N", "N", "N", "N", "N", "Ti", "Ti", "Ti", "Ti", "Ti", "Ti", "Ti", "Ti", "Ti", "Ti", "Ti", "Al", "Al", "Al", "Al", "Al", "Al", "Al", "Al", "Al", "Al", "Al", "Ti", "Ti", "Ti", "Ti", "Ti", "Ti", "Ti", "Ti", "Ti", "Ti", "Ti", "N", "N", "N", "N", "N", "N", "N", "N", "N", "N", "N", "Ti", "Ti", "Ti", "Ti", "Ti", "Ti", "Ti", "Ti", "Ti", "Ti", "Ti", "Al", "Al", "Al", "Al", "Al", "Al", "Al", "Al", "Al", "Al", "Al"], "cartesian_positions_angstrom": [[1.202, 4.456, -16.938], [-7.085, 7.803, -16.942], [3.562, 6.131, -16.924], [-6.687, 5.014, -16.923], [0.8, 7.251, -16.917], [-4.314, 6.702, -16.928], [-4.708, 9.478, -16.924], [-1.178, 2.795, -16.91], [-1.567, 5.576, -16.906], [-3.931, 3.9, -16.899], [-1.955, 8.36, -16.887], [1.868, 5.95, -15.751], [-6.414, 9.298, -15.757], [-6.023, 6.514, -15.757], [-4.046, 10.981, -15.744], [-0.109, 1.508, -15.751], [-0.512, 4.285, -15.737], [-3.253, 5.396, -15.736], [-2.872, 2.616, -15.724], [-1.295, 9.858, -15.699], [-0.901, 7.075, -15.699], [-3.645, 8.185, -15.696], [0.184, 5.769, -14.567], [-5.366, 8.011, -14.572], [-4.94, 5.25, -14.558], [0.561, 3.013, -14.542], [2.943, 4.649, -14.524], [-7.726, 6.358, -14.532], [-3.001, 9.702, -14.519], [2.53, 7.443, -14.525], [-0.233, 8.581, -14.494], [-2.58, 6.866, -14.5], [-2.216, 4.113, -14.455], [-6.258, 9.112, -12.335], [-0.775, 4.775, -12.308], [-4.02, 10.887, -12.331], [1.759, 5.804, -12.252], [-3.342, 5.526, -12.266], [-2.095, 8.37, -12.246], [-5.97, 6.366, -12.26], [-0.109, 1.7, -12.181], [-3.108, 2.597, -12.157], [2.166, 3.126, -9.867], [-0.17, 4.453, -9.687], [-4.278, 10.703, -9.677], [-4.209, 4.795, -9.706], [-2.037, 9.335, -9.695], [-2.326, 3.026, -9.452], [-6.494, 7.761, -7.646], [-0.08, 6.07, -7.592], [-8.582, 6.166, -7.575], [-2.118, 7.709, -7.592], [-4.332, 6.258, -7.516], [2.132, 7.49, -7.492], [-4.336, 4.599, -5.42], [-4.336, 10.731, -5.42], [0.0, 4.599, -5.42], [-2.168, 9.198, -5.42], [-6.504, 9.198, -5.42], [-2.168, 3.066, -5.42], [-2.168, 7.665, -3.252], [-6.504, 7.665, -3.252], [-2.168, 1.533, -3.252], [-4.336, 6.132, -3.252], [-4.336, 12.264, -3.252], [0.0, 6.132, -3.252], [-4.336, 4.599, -1.084], [-4.336, 10.731, -1.084], [0.0, 4.599, -1.084], [-2.168, 9.198, -1.084], [-6.504, 9.198, -1.084], [-2.168, 3.066, -1.084], [-2.168, 7.665, 1.084], [-6.504, 7.665, 1.084], [-2.168, 1.533, 1.084], [-4.336, 6.132, 1.084], [4.336, 6.132, 1.084], [0.0, 6.132, 1.084], [-4.336, 4.599, 3.252], [-4.336, 10.731, 3.252], [0.0, 4.599, 3.252], [-2.168, 9.198, 3.252], [-6.504, 9.198, 3.252], [-2.168, 3.066, 3.252], [-2.168, 7.665, 5.42], [-6.504, 7.665, 5.42], [-2.168, 1.533, 5.42], [-4.336, 6.132, 5.42], [4.336, 6.132, 5.42], [0.0, 6.132, 5.42], [2.082, 3.154, 7.475], [-4.191, 4.592, 7.526], [-0.056, 4.683, 7.516], [-2.001, 9.209, 7.54], [-4.309, 10.585, 7.612], [-2.091, 3.027, 7.614], [-1.044, 8.2, 10.064], [-3.997, 7.69, 10.088], [2.186, 6.608, 10.16], [-0.358, 5.382, 10.078], [1.466, 2.597, 10.097], [-6.561, 5.786, 10.094], [-3.836, 4.82, 10.177], [-1.816, 3.181, 10.145], [-4.68, 10.595, 10.276], [-2.12, 4.891, 12.299], [-5.294, 8.854, 12.35], [0.228, 6.616, 12.368], [-4.479, 3.258, 12.39], [-4.872, 6.048, 12.384], [0.568, 3.824, 12.34], [-2.936, 10.507, 12.385], [-7.654, 7.144, 12.405], [-2.512, 7.723, 12.437], [-1.744, 2.096, 12.494], [2.993, 5.494, 12.52], [-5.961, 7.332, 13.563], [-5.562, 4.541, 13.561], [-3.186, 6.205, 13.564], [-2.796, 3.433, 13.591], [-0.449, 5.108, 13.587], [-3.593, 8.992, 13.587], [2.293, 3.974, 13.584], [-0.044, 2.314, 13.592], [-3.971, 11.78, 13.624], [-0.824, 7.895, 13.617], [1.907, 6.758, 13.67], [-3.866, 4.718, 14.765], [-1.506, 6.384, 14.763], [-4.264, 7.501, 14.771], [-1.106, 3.603, 14.777], [1.65, 2.479, 14.772], [-6.613, 5.826, 14.778], [-1.894, 9.19, 14.79], [-4.655, 10.272, 14.791], [1.244, 5.258, 14.793], [0.856, 8.067, 14.806], [-0.697, 0.815, 14.835], [-4.962, 5.978, 17.044], [-5.358, 8.76, 17.046], [0.548, 3.742, 17.05], [-2.209, 4.87, 17.042], [-2.995, 10.445, 17.051], [2.915, 5.416, 17.058], [0.148, 6.534, 17.051], [-2.604, 7.656, 17.041], [-7.709, 7.096, 17.056], [-1.812, 2.082, 17.06], [-4.575, 3.201, 17.049], [-3.867, 4.719, 19.311], [-4.258, 7.505, 19.311], [1.655, 2.489, 19.314], [-1.106, 3.604, 19.315], [-1.892, 9.178, 19.312], [-4.653, 10.292, 19.315], [1.258, 5.276, 19.314], [-1.502, 6.39, 19.313], [-6.622, 5.833, 19.312], [-0.711, 0.816, 19.311], [0.865, 8.063, 19.312], [-3.2, 6.213, 20.506], [-3.592, 9.0, 20.506], [2.32, 3.984, 20.507], [-0.441, 5.099, 20.507], [-5.564, 4.541, 20.507], [-3.986, 11.788, 20.506], [1.926, 6.771, 20.507], [-0.834, 7.886, 20.507], [-5.958, 7.328, 20.506], [-0.045, 2.311, 20.507], [-2.806, 3.426, 20.506], [-4.897, 6.036, 21.701], [-5.292, 8.824, 21.701], [0.62, 3.806, 21.701], [-2.14, 4.921, 21.703], [-2.926, 10.496, 21.701], [2.986, 5.478, 21.701], [0.226, 6.592, 21.7], [-2.533, 7.708, 21.7], [-7.658, 7.15, 21.7], [-1.745, 2.134, 21.7], [-4.503, 3.249, 21.701], [-3.794, 4.775, 23.963], [-4.188, 7.563, 23.963], [1.724, 2.546, 23.963], [-1.034, 3.661, 23.963], [-1.824, 9.235, 23.963], [-4.582, 10.351, 23.964], [1.33, 5.333, 23.963], [-1.43, 6.448, 23.963], [-6.554, 5.89, 23.963], [-0.642, 0.874, 23.963], [0.936, 8.12, 23.963], [-4.897, 6.036, 26.226], [-5.291, 8.823, 26.225], [0.622, 3.806, 26.226], [-2.136, 4.92, 26.225], [-2.926, 10.496, 26.225], [2.988, 5.478, 26.226], [0.229, 6.593, 26.225], [-2.532, 7.708, 26.224], [-7.656, 7.151, 26.224], [-1.743, 2.134, 26.225], [-4.503, 3.249, 26.225], [-3.198, 6.214, 27.419], [-3.592, 9.001, 27.419], [2.322, 3.984, 27.419], [-0.437, 5.098, 27.419], [-5.562, 4.541, 27.42], [-3.986, 11.788, 27.42], [1.927, 6.771, 27.419], [-0.831, 7.887, 27.418], [-5.957, 7.328, 27.419], [-0.043, 2.311, 27.419], [-2.803, 3.427, 27.419], [-3.861, 4.72, 28.614], [-4.259, 7.507, 28.614], [1.656, 2.49, 28.613], [-1.102, 3.602, 28.616], [-1.892, 9.179, 28.613], [-4.653, 10.293, 28.615], [1.263, 5.276, 28.614], [-1.496, 6.391, 28.61], [-6.625, 5.834, 28.614], [-0.711, 0.816, 28.614], [0.869, 8.064, 28.614], [-4.97, 5.98, 30.876], [-5.361, 8.768, 30.88], [0.56, 3.752, 30.883], [-2.206, 4.868, 30.875], [-2.999, 10.442, 30.882], [2.919, 5.426, 30.887], [0.165, 6.535, 30.881], [-2.595, 7.651, 30.875], [-7.731, 7.098, 30.884], [-1.804, 2.08, 30.883], [-4.568, 3.187, 30.876]]}}, {"contact_face": "(0001)", "contact_strains_percent": [-2.9, -4.9], "area_angstrom2": 106.4, "formula": "Al45Ga46N60Sb48Ti120", "electron_barrier_eV": 0.38, "hole_barrier_eV": 0.15, "interface_energy_J_per_m2": -0.43, "rough_electron_barriers_at_the_semiconductors_upper_and_lower_faces_from_the_field_in_its_middle_eV": [0.45, 0.32], "depth_of_the_deepest_atom_whose_bonding_differs_from_the_bulks_angstrom": 4.1, "k_mesh": [4, 2, 1], "largest_force_eV_per_angstrom": 0.062, "relaxation_settled": true, "thickest_mixed_layer_angstrom": 0.0, "contact_atoms": 225, "contact_atoms_over_3.6_angstrom_from_the_semiconductors": 186, "structure_from_the_learned_potential": {"lattice_angstrom": [[-8.672, 0.0, 0.0], [-4.336, -12.264, 0.0], [0.9, 4.21, 50.036]], "species": ["Ti", "Ti", "Ti", "Ti", "Ti", "Ti", "Ti", "Ti", "Ti", "Ti", "Ti", "Ti", "Ti", "Ti", "Ti", "N", "N", "N", "N", "N", "N", "N", "N", "N", "N", "N", "N", "N", "N", "N", "Ti", "Ti", "Ti", "Ti", "Ti", "Ti", "Ti", "Ti", "Ti", "Ti", "Ti", "Ti", "Ti", "Ti", "Ti", "Sb", "Ga", "Sb", "Ga", "Ga", "Sb", "Ga", "Sb", "Sb", "Sb", "Sb", "Sb", "Ga", "Ga", "Sb", "Sb", "Sb", "Sb", "Ga", "Ga", "Sb", "Sb", "Sb", "Sb", "Ga", "Ga", "Ga", "Ga", "Sb", "Sb", "Sb", "Sb", "Ga", "Ga", "Ga", "Ga", "Sb", "Sb", "Sb", "Sb", "Ga", "Ga", "Ga", "Ga", "Sb", "Sb", "Sb", "Sb", "Ga", "Ga", "Ga", "Ga", "Sb", "Sb", "Sb", "Sb", "Ga", "Ga", "Ga", "Ga", "Sb", "Sb", "Sb", "Sb", "Ga", "Ga", "Ga", "Ga", "Ga", "Ga", "Sb", "Sb", "Ga", "Ga", "Sb", "Sb", "Ga", "Sb", "Ga", "Sb", "Ga", "Sb", "Sb", "Sb", "Sb", "Sb", "Sb", "Ga", "Ga", "Ga", "Ga", "Ga", "Ga", "Ga", "Ti", "Ti", "Ti", "Ti", "Ti", "Ti", "Ti", "Ti", "Ti", "Ti", "Ti", "Ti", "Ti", "Ti", "Ti", "N", "N", "N", "N", "N", "N", "N", "N", "N", "N", "N", "N", "N", "N", "N", "Ti", "Ti", "Ti", "Ti", "Ti", "Ti", "Ti", "Ti", "Ti", "Ti", "Ti", "Ti", "Ti", "Ti", "Ti", "Al", "Al", "Al", "Al", "Al", "Al", "Al", "Al", "Al", "Al", "Al", "Al", "Al", "Al", "Al", "Ti", "Ti", "Ti", "Ti", "Ti", "Ti", "Ti", "Ti", "Ti", "Ti", "Ti", "Ti", "Ti", "Ti", "Ti", "N", "N", "N", "N", "N", "N", "N", "N", "N", "N", "N", "N", "N", "N", "N", "Ti", "Ti", "Ti", "Ti", "Ti", "Ti", "Ti", "Ti", "Ti", "Ti", "Ti", "Ti", "Ti", "Ti", "Ti", "Al", "Al", "Al", "Al", "Al", "Al", "Al", "Al", "Al", "Al", "Al", "Al", "Al", "Al", "Al", "Ti", "Ti", "Ti", "Ti", "Ti", "Ti", "Ti", "Ti", "Ti", "Ti", "Ti", "Ti", "Ti", "Ti", "Ti", "N", "N", "N", "N", "N", "N", "N", "N", "N", "N", "N", "N", "N", "N", "N", "Ti", "Ti", "Ti", "Ti", "Ti", "Ti", "Ti", "Ti", "Ti", "Ti", "Ti", "Ti", "Ti", "Ti", "Ti", "Al", "Al", "Al", "Al", "Al", "Al", "Al", "Al", "Al", "Al", "Al", "Al", "Al", "Al", "Al"], "cartesian_positions_angstrom": [[-8.331, -8.782, -14.916], [-5.434, -8.787, -14.91], [-3.985, -1.426, -14.9], [-11.22, -8.773, -14.904], [-9.781, -11.237, -14.9], [-6.876, -6.307, -14.89], [-1.094, -1.427, -14.889], [-6.882, -1.426, -14.888], [-3.994, -11.243, -14.888], [-6.886, -11.239, -14.887], [-2.54, -3.884, -14.875], [-5.436, -3.882, -14.876], [-3.977, -6.32, -14.875], [-9.772, -6.318, -14.875], [-8.315, -3.882, -14.869], [-6.878, -7.975, -13.752], [-8.336, -10.42, -13.722], [-5.427, -0.594, -13.719], [-5.458, -10.432, -13.715], [-11.235, -10.422, -13.711], [-2.54, -0.616, -13.706], [-9.777, -7.962, -13.707], [-3.984, -7.978, -13.706], [-3.995, -3.07, -13.695], [-8.32, -0.592, -13.692], [-9.762, -3.07, -13.681], [-5.429, -5.513, -13.672], [-8.315, -5.515, -13.661], [-2.533, -5.523, -13.656], [-6.878, -3.063, -13.656], [-5.428, -7.165, -12.554], [-8.309, -7.17, -12.541], [-9.816, -9.599, -12.543], [-5.422, -2.222, -12.533], [-2.55, -2.277, -12.518], [-8.332, -2.224, -12.515], [-4.027, -9.63, -12.516], [-6.899, -9.6, -12.47], [-8.311, -12.064, -12.46], [-11.189, -12.056, -12.438], [-3.974, -4.718, -12.425], [-9.758, -4.711, -12.424], [-2.555, -7.172, -12.428], [-5.442, -12.07, -12.419], [-6.86, -4.686, -12.391], [-8.585, -10.257, -10.241], [-4.183, -6.501, -10.2], [-6.747, -7.63, -10.202], [-2.474, -3.75, -10.184], [-5.333, -0.735, -10.187], [-9.597, -6.526, -10.189], [-5.468, -10.224, -10.187], [-8.346, -3.675, -10.174], [-2.497, -0.936, -10.163], [-5.242, -3.615, -10.166], [-11.472, -9.108, -10.16], [-8.122, -0.591, -10.091], [-4.346, -0.161, -7.783], [-4.366, -6.262, -7.692], [-6.412, -10.773, -7.625], [-2.381, -4.515, -7.55], [-10.712, -10.68, -7.512], [-6.528, -4.709, -7.506], [-8.858, -5.972, -7.465], [-12.872, -12.109, -7.399], [-8.672, -7.665, -5.42], [-4.336, -7.665, -5.42], [-4.336, -1.533, -5.42], [-8.672, -1.533, -5.42], [-6.504, -3.066, -5.42], [-2.168, -3.066, -5.42], [-6.504, -9.198, -5.42], [-10.84, -9.198, -5.42], [-6.504, -4.599, -3.252], [-2.168, -4.599, -3.252], [-6.504, -10.731, -3.252], [-10.84, -10.731, -3.252], [-4.336, 0.0, -3.252], [0.0, 0.0, -3.252], [-4.336, -6.132, -3.252], [-8.672, -6.132, -3.252], [-4.336, -1.533, -1.084], [-8.672, -1.533, -1.084], [-4.336, -7.665, -1.084], [-8.672, -7.665, -1.084], [-6.504, -9.198, -1.084], [-10.84, -9.198, -1.084], [-2.168, -3.066, -1.084], [-6.504, -3.066, -1.084], [-6.504, -10.731, 1.084], [-10.84, -10.731, 1.084], [-2.168, -4.599, 1.084], [-6.504, -4.599, 1.084], [-4.336, -6.132, 1.084], [-8.672, -6.132, 1.084], [0.0, 0.0, 1.084], [-4.336, 0.0, 1.084], [-4.336, -7.665, 3.252], [-8.672, -7.665, 3.252], [-8.672, -1.533, 3.252], [-4.336, -1.533, 3.252], [-2.168, -3.066, 3.252], [-6.504, -3.066, 3.252], [-10.84, -9.198, 3.252], [-6.504, -9.198, 3.252], [-2.168, -4.599, 5.42], [-6.504, -4.599, 5.42], [-10.84, -10.731, 5.42], [-6.504, -10.731, 5.42], [0.0, 0.0, 5.42], [-4.336, 0.0, 5.42], [-8.672, -6.132, 5.42], [-4.336, -6.132, 5.42], [-2.004, -2.834, 7.427], [-6.648, -2.865, 7.45], [-4.336, -1.566, 7.521], [-4.363, -7.727, 7.556], [-6.525, -9.229, 7.6], [-10.88, -9.226, 7.604], [-8.694, -7.693, 7.639], [-8.657, -1.208, 7.771], [-4.298, -5.953, 9.447], [-2.172, -4.447, 9.556], [-8.655, -5.914, 9.594], [-6.443, -4.461, 9.598], [-4.416, 0.006, 9.614], [-10.941, -10.812, 9.872], [-6.61, -10.734, 9.933], [-8.768, -2.281, 11.986], [-4.448, -1.293, 11.995], [-4.094, -6.656, 12.057], [-8.56, -6.949, 12.054], [-6.203, -3.692, 12.113], [-10.167, -9.693, 12.134], [-11.896, -11.83, 12.15], [-7.47, -9.587, 12.157], [-2.404, -4.074, 12.156], [-5.96, -12.028, 12.174], [-4.551, -9.375, 12.312], [-10.349, -7.845, 14.211], [-5.97, -5.403, 14.268], [-4.527, -2.947, 14.267], [-5.977, -0.463, 14.285], [-8.878, -5.376, 14.296], [-0.19, -0.481, 14.32], [-3.085, -0.464, 14.338], [-11.76, -10.297, 14.354], [-7.406, -7.878, 14.355], [-3.106, -5.37, 14.356], [-1.629, -2.922, 14.357], [-8.862, -10.304, 14.362], [-5.972, -10.303, 14.366], [-7.417, -2.941, 14.375], [-4.562, -7.866, 14.433], [-10.318, -6.196, 15.484], [-8.88, -8.652, 15.493], [-7.429, -6.2, 15.507], [-7.418, -1.294, 15.528], [-4.534, -1.308, 15.53], [-8.872, -3.734, 15.531], [-5.969, -3.763, 15.536], [-1.639, -1.284, 15.546], [-3.092, -8.65, 15.548], [-10.318, -11.116, 15.55], [-3.088, -3.74, 15.553], [-4.529, -11.112, 15.565], [-7.421, -11.114, 15.571], [-4.544, -6.198, 15.573], [-5.987, -8.67, 15.6], [-8.883, -7.014, 16.694], [-7.427, -4.572, 16.715], [-5.974, -2.109, 16.718], [-10.312, -9.456, 16.724], [-1.636, -4.566, 16.724], [-4.539, -4.554, 16.725], [-3.089, -2.107, 16.729], [-3.073, -7.009, 16.73], [-8.877, -11.93, 16.733], [-11.754, -11.929, 16.738], [-8.868, -2.105, 16.745], [-5.996, -7.002, 16.748], [-5.977, -11.922, 16.752], [-7.442, -9.468, 16.756], [-4.53, -9.474, 16.771], [-0.196, -0.467, 19.007], [-3.09, -0.468, 19.004], [-1.643, -2.921, 18.998], [-5.979, -0.471, 19.001], [-4.534, -2.917, 18.998], [-3.086, -5.369, 18.999], [-7.423, -2.922, 18.997], [-5.983, -5.366, 19.0], [-4.531, -7.818, 19.005], [-8.871, -5.375, 18.992], [-7.436, -7.82, 19.001], [-5.982, -10.278, 19.011], [-10.313, -7.822, 18.996], [-8.876, -10.28, 19.004], [-11.755, -10.28, 19.006], [-8.87, -2.115, 21.27], [-3.089, -2.114, 21.271], [-1.643, -4.566, 21.27], [-5.979, -2.114, 21.272], [-4.534, -4.566, 21.27], [-3.088, -7.018, 21.271], [-7.426, -4.566, 21.271], [-5.981, -7.018, 21.27], [-4.534, -9.47, 21.27], [-8.871, -7.018, 21.273], [-7.427, -9.471, 21.272], [-5.98, -11.925, 21.272], [-10.316, -9.471, 21.273], [-8.871, -11.926, 21.273], [-11.76, -11.925, 21.273], [-1.644, -1.302, 22.471], [-4.535, -1.302, 22.472], [-3.089, -3.754, 22.471], [-7.425, -1.302, 22.471], [-5.98, -3.754, 22.471], [-4.535, -6.206, 22.47], [-8.871, -3.754, 22.471], [-7.426, -6.206, 22.472], [-5.98, -8.659, 22.47], [-10.316, -6.206, 22.472], [-8.871, -8.659, 22.473], [-7.426, -11.112, 22.472], [-3.089, -8.659, 22.472], [-10.316, -11.112, 22.472], [-4.534, -11.112, 22.471], [-0.198, -0.49, 23.673], [-3.089, -0.49, 23.674], [-1.643, -2.943, 23.673], [-5.979, -0.49, 23.674], [-4.534, -2.943, 23.673], [-3.089, -5.396, 23.673], [-7.425, -2.943, 23.673], [-5.979, -5.396, 23.673], [-4.534, -7.848, 23.673], [-8.87, -5.396, 23.674], [-7.425, -7.848, 23.674], [-5.979, -10.301, 23.673], [-10.316, -7.848, 23.674], [-8.87, -10.301, 23.674], [-11.761, -10.301, 23.674], [-8.873, -2.13, 25.938], [-3.091, -2.13, 25.938], [-1.646, -4.583, 25.938], [-5.982, -2.131, 25.938], [-4.537, -4.583, 25.938], [-3.092, -7.036, 25.938], [-7.427, -4.583, 25.938], [-5.982, -7.036, 25.938], [-4.537, -9.489, 25.938], [-8.873, -7.036, 25.938], [-7.427, -9.489, 25.938], [-5.982, -11.942, 25.937], [-10.318, -9.489, 25.938], [-8.873, -11.942, 25.938], [-11.764, -11.942, 25.938], [-0.201, -0.492, 28.208], [-3.092, -0.492, 28.208], [-1.647, -2.945, 28.208], [-5.983, -0.492, 28.208], [-4.537, -2.945, 28.208], [-3.092, -5.398, 28.208], [-7.428, -2.945, 28.208], [-5.983, -5.398, 28.208], [-4.538, -7.852, 28.208], [-8.874, -5.398, 28.208], [-7.428, -7.852, 28.208], [-5.983, -10.304, 28.208], [-10.319, -7.852, 28.208], [-8.873, -10.304, 28.208], [-11.764, -10.304, 28.208], [-1.646, -1.302, 29.407], [-4.537, -1.302, 29.407], [-3.092, -3.754, 29.407], [-7.428, -1.302, 29.407], [-5.983, -3.755, 29.408], [-4.538, -6.208, 29.408], [-8.873, -3.754, 29.408], [-7.428, -6.208, 29.408], [-5.983, -8.662, 29.408], [-10.319, -6.208, 29.407], [-8.873, -8.662, 29.408], [-7.428, -11.114, 29.408], [-3.092, -8.662, 29.408], [-10.318, -11.114, 29.408], [-4.537, -11.114, 29.408], [-8.872, -2.113, 30.611], [-3.091, -2.113, 30.611], [-1.646, -4.566, 30.611], [-5.982, -2.113, 30.611], [-4.536, -4.566, 30.612], [-3.092, -7.021, 30.61], [-7.428, -4.566, 30.612], [-5.982, -7.021, 30.61], [-4.536, -9.474, 30.612], [-8.874, -7.021, 30.61], [-7.427, -9.474, 30.612], [-5.981, -11.926, 30.612], [-10.318, -9.474, 30.611], [-8.872, -11.926, 30.611], [-11.763, -11.926, 30.611], [-0.197, -0.47, 32.884], [-3.088, -0.47, 32.884], [-1.644, -2.918, 32.879], [-5.98, -0.468, 32.879], [-4.533, -2.918, 32.877], [-3.09, -5.38, 32.871], [-7.428, -2.917, 32.876], [-5.982, -5.38, 32.872], [-4.537, -7.833, 32.877], [-8.876, -5.378, 32.868], [-7.428, -7.832, 32.874], [-5.978, -10.287, 32.879], [-10.321, -7.834, 32.876], [-8.873, -10.286, 32.878], [-11.761, -10.287, 32.88]]}, "structure_relaxed_in_r2scan": {"lattice_angstrom": [[-8.672, 0.0, 0.0], [-4.336, -12.264, 0.0], [0.907, 4.229, 50.089]], "species": ["Ti", "Ti", "Ti", "Ti", "Ti", "Ti", "Ti", "Ti", "Ti", "Ti", "Ti", "Ti", "Ti", "Ti", "Ti", "N", "N", "N", "N", "N", "N", "N", "N", "N", "N", "N", "N", "N", "N", "N", "Ti", "Ti", "Ti", "Ti", "Ti", "Ti", "Ti", "Ti", "Ti", "Ti", "Ti", "Ti", "Ti", "Ti", "Ti", "Sb", "Ga", "Sb", "Ga", "Ga", "Sb", "Ga", "Sb", "Sb", "Sb", "Sb", "Sb", "Ga", "Ga", "Sb", "Sb", "Sb", "Sb", "Ga", "Ga", "Sb", "Sb", "Sb", "Sb", "Ga", "Ga", "Ga", "Ga", "Sb", "Sb", "Sb", "Sb", "Ga", "Ga", "Ga", "Ga", "Sb", "Sb", "Sb", "Sb", "Ga", "Ga", "Ga", "Ga", "Sb", "Sb", "Sb", "Sb", "Ga", "Ga", "Ga", "Ga", "Sb", "Sb", "Sb", "Sb", "Ga", "Ga", "Ga", "Ga", "Sb", "Sb", "Sb", "Sb", "Ga", "Ga", "Ga", "Ga", "Ga", "Ga", "Sb", "Sb", "Ga", "Ga", "Sb", "Sb", "Ga", "Sb", "Ga", "Sb", "Ga", "Sb", "Sb", "Sb", "Sb", "Sb", "Sb", "Ga", "Ga", "Ga", "Ga", "Ga", "Ga", "Ga", "Ti", "Ti", "Ti", "Ti", "Ti", "Ti", "Ti", "Ti", "Ti", "Ti", "Ti", "Ti", "Ti", "Ti", "Ti", "N", "N", "N", "N", "N", "N", "N", "N", "N", "N", "N", "N", "N", "N", "N", "Ti", "Ti", "Ti", "Ti", "Ti", "Ti", "Ti", "Ti", "Ti", "Ti", "Ti", "Ti", "Ti", "Ti", "Ti", "Al", "Al", "Al", "Al", "Al", "Al", "Al", "Al", "Al", "Al", "Al", "Al", "Al", "Al", "Al", "Ti", "Ti", "Ti", "Ti", "Ti", "Ti", "Ti", "Ti", "Ti", "Ti", "Ti", "Ti", "Ti", "Ti", "Ti", "N", "N", "N", "N", "N", "N", "N", "N", "N", "N", "N", "N", "N", "N", "N", "Ti", "Ti", "Ti", "Ti", "Ti", "Ti", "Ti", "Ti", "Ti", "Ti", "Ti", "Ti", "Ti", "Ti", "Ti", "Al", "Al", "Al", "Al", "Al", "Al", "Al", "Al", "Al", "Al", "Al", "Al", "Al", "Al", "Al", "Ti", "Ti", "Ti", "Ti", "Ti", "Ti", "Ti", "Ti", "Ti", "Ti", "Ti", "Ti", "Ti", "Ti", "Ti", "N", "N", "N", "N", "N", "N", "N", "N", "N", "N", "N", "N", "N", "N", "N", "Ti", "Ti", "Ti", "Ti", "Ti", "Ti", "Ti", "Ti", "Ti", "Ti", "Ti", "Ti", "Ti", "Ti", "Ti", "Al", "Al", "Al", "Al", "Al", "Al", "Al", "Al", "Al", "Al", "Al", "Al", "Al", "Al", "Al"], "cartesian_positions_angstrom": [[-8.333, -8.798, -14.93], [-5.441, -8.807, -14.919], [-3.992, -1.443, -14.906], [-11.227, -8.795, -14.909], [-9.781, -11.258, -14.906], [-6.886, -6.326, -14.903], [-1.096, -1.444, -14.908], [-6.883, -1.444, -14.893], [-3.996, -11.264, -14.897], [-6.889, -11.261, -14.903], [-2.547, -3.902, -14.884], [-5.446, -3.896, -14.87], [-3.988, -6.339, -14.879], [-9.784, -6.334, -14.883], [-8.326, -3.899, -14.87], [-6.884, -7.992, -13.752], [-8.336, -10.439, -13.727], [-5.435, -0.616, -13.712], [-5.453, -10.449, -13.722], [-11.24, -10.447, -13.709], [-2.537, -0.627, -13.713], [-9.787, -7.983, -13.716], [-3.991, -8.002, -13.707], [-4.008, -3.088, -13.694], [-8.319, -0.609, -13.696], [-9.77, -3.087, -13.684], [-5.439, -5.529, -13.672], [-8.33, -5.533, -13.666], [-2.552, -5.541, -13.653], [-6.888, -3.079, -13.652], [-5.439, -7.189, -12.554], [-8.319, -7.199, -12.549], [-9.81, -9.622, -12.554], [-5.431, -2.233, -12.502], [-2.558, -2.275, -12.539], [-8.349, -2.239, -12.509], [-4.029, -9.645, -12.501], [-6.9, -9.611, -12.498], [-8.322, -12.085, -12.463], [-11.188, -12.085, -12.433], [-4.001, -4.722, -12.44], [-9.779, -4.724, -12.436], [-2.56, -7.192, -12.449], [-5.43, -12.084, -12.458], [-6.874, -4.716, -12.412], [-8.528, -10.262, -10.265], [-4.154, -6.57, -10.241], [-6.755, -7.623, -10.217], [-2.516, -3.802, -10.242], [-5.23, -0.755, -10.154], [-9.593, -6.586, -10.184], [-5.545, -10.303, -10.237], [-8.364, -3.751, -10.166], [-2.395, -0.982, -10.186], [-5.33, -3.726, -10.157], [-11.409, -9.188, -10.174], [-8.052, -0.639, -10.103], [-4.395, -0.167, -7.755], [-4.264, -6.322, -7.728], [-6.446, -10.823, -7.639], [-2.356, -4.478, -7.583], [-10.761, -10.68, -7.502], [-6.413, -4.753, -7.471], [-8.831, -5.933, -7.48], [-12.896, -12.168, -7.443], [-8.672, -7.665, -5.42], [-4.336, -7.665, -5.42], [-4.336, -1.533, -5.42], [-8.672, -1.533, -5.42], [-6.504, -3.066, -5.42], [-2.168, -3.066, -5.42], [-6.504, -9.198, -5.42], [-10.84, -9.198, -5.42], [-6.504, -4.599, -3.252], [-2.168, -4.599, -3.252], [-6.504, -10.731, -3.252], [-10.84, -10.731, -3.252], [-4.336, 0.0, -3.252], [0.0, 0.0, -3.252], [-4.336, -6.132, -3.252], [-8.672, -6.132, -3.252], [-4.336, -1.533, -1.084], [-8.672, -1.533, -1.084], [-4.336, -7.665, -1.084], [-8.672, -7.665, -1.084], [-6.504, -9.198, -1.084], [-10.84, -9.198, -1.084], [-2.168, -3.066, -1.084], [-6.504, -3.066, -1.084], [-6.504, -10.731, 1.084], [-10.84, -10.731, 1.084], [-2.168, -4.599, 1.084], [-6.504, -4.599, 1.084], [-4.336, -6.132, 1.084], [-8.672, -6.132, 1.084], [0.0, 0.0, 1.084], [-4.336, 0.0, 1.084], [-4.336, -7.665, 3.252], [-8.672, -7.665, 3.252], [-8.672, -1.533, 3.252], [-4.336, -1.533, 3.252], [-2.168, -3.066, 3.252], [-6.504, -3.066, 3.252], [-10.84, -9.198, 3.252], [-6.504, -9.198, 3.252], [-2.168, -4.599, 5.42], [-6.504, -4.599, 5.42], [-10.84, -10.731, 5.42], [-6.504, -10.731, 5.42], [0.0, 0.0, 5.42], [-4.336, 0.0, 5.42], [-8.672, -6.132, 5.42], [-4.336, -6.132, 5.42], [-2.028, -2.86, 7.457], [-6.684, -2.854, 7.448], [-4.352, -1.566, 7.523], [-4.379, -7.728, 7.556], [-6.534, -9.234, 7.604], [-10.893, -9.235, 7.609], [-8.71, -7.705, 7.623], [-8.692, -1.19, 7.778], [-4.407, -5.96, 9.46], [-2.249, -4.48, 9.562], [-8.728, -5.941, 9.59], [-6.546, -4.448, 9.573], [-4.387, 0.082, 9.577], [-10.937, -10.768, 9.854], [-6.542, -10.683, 9.924], [-8.81, -2.31, 12.025], [-4.48, -1.236, 12.006], [-4.456, -6.456, 12.108], [-8.782, -7.031, 12.028], [-6.307, -3.83, 12.135], [-10.246, -9.515, 12.112], [-11.65, -12.006, 12.163], [-7.438, -9.514, 12.139], [-2.514, -4.016, 12.148], [-6.038, -12.123, 12.167], [-4.473, -9.391, 12.267], [-10.333, -7.847, 14.286], [-5.969, -5.392, 14.331], [-4.517, -2.937, 14.25], [-5.952, -0.492, 14.324], [-8.852, -5.38, 14.299], [-0.175, -0.505, 14.318], [-3.086, -0.488, 14.34], [-11.735, -10.298, 14.332], [-7.384, -7.854, 14.311], [-3.077, -5.389, 14.342], [-1.628, -2.953, 14.359], [-8.858, -10.34, 14.324], [-5.971, -10.298, 14.343], [-7.397, -2.961, 14.374], [-4.523, -7.858, 14.398], [-10.291, -6.207, 15.499], [-8.857, -8.663, 15.472], [-7.418, -6.208, 15.505], [-7.403, -1.304, 15.528], [-4.517, -1.321, 15.538], [-8.852, -3.751, 15.535], [-5.946, -3.762, 15.546], [-1.626, -1.3, 15.529], [-3.07, -8.663, 15.547], [-10.302, -11.125, 15.531], [-3.082, -3.758, 15.54], [-4.514, -11.119, 15.517], [-7.408, -11.122, 15.535], [-4.522, -6.202, 15.557], [-5.968, -8.666, 15.553], [-8.854, -7.031, 16.703], [-7.41, -4.58, 16.735], [-5.957, -2.122, 16.727], [-10.286, -9.473, 16.726], [-1.62, -4.579, 16.732], [-4.514, -4.565, 16.736], [-3.071, -2.123, 16.726], [-3.058, -7.021, 16.737], [-8.853, -11.932, 16.734], [-11.746, -11.929, 16.726], [-8.851, -2.116, 16.742], [-5.976, -7.02, 16.739], [-5.958, -11.928, 16.728], [-7.424, -9.475, 16.732], [-4.516, -9.484, 16.74], [-0.187, -0.458, 19.007], [-3.077, -0.46, 19.005], [-1.631, -2.918, 19.008], [-5.967, -0.463, 19.005], [-4.521, -2.91, 19.006], [-3.075, -5.363, 19.01], [-7.413, -2.915, 19.008], [-5.969, -5.364, 19.01], [-4.522, -7.819, 19.004], [-8.86, -5.373, 19.003], [-7.422, -7.818, 19.005], [-5.973, -10.27, 19.007], [-10.297, -7.82, 19.004], [-8.862, -10.273, 19.01], [-11.743, -10.269, 19.004], [-8.864, -2.117, 21.281], [-3.082, -2.117, 21.279], [-1.637, -4.569, 21.282], [-5.972, -2.118, 21.28], [-4.527, -4.569, 21.28], [-3.083, -7.023, 21.281], [-7.419, -4.57, 21.281], [-5.972, -7.023, 21.281], [-4.527, -9.475, 21.278], [-8.863, -7.024, 21.28], [-7.419, -9.476, 21.28], [-5.973, -11.928, 21.281], [-10.308, -9.476, 21.28], [-8.864, -11.929, 21.281], [-11.755, -11.928, 21.279], [-1.638, -1.304, 22.484], [-4.529, -1.304, 22.483], [-3.084, -3.757, 22.484], [-7.42, -1.304, 22.483], [-5.975, -3.757, 22.483], [-4.529, -6.21, 22.484], [-8.865, -3.757, 22.485], [-7.419, -6.21, 22.483], [-5.974, -8.663, 22.483], [-10.311, -6.21, 22.483], [-8.865, -8.663, 22.483], [-7.42, -11.115, 22.484], [-3.084, -8.663, 22.483], [-10.31, -11.116, 22.483], [-4.529, -11.116, 22.482], [-0.194, -0.49, 23.686], [-3.085, -0.492, 23.686], [-1.64, -2.944, 23.687], [-5.975, -0.491, 23.686], [-4.53, -2.944, 23.688], [-3.085, -5.397, 23.686], [-7.42, -2.944, 23.687], [-5.975, -5.397, 23.686], [-4.53, -7.851, 23.688], [-8.866, -5.397, 23.688], [-7.42, -7.85, 23.686], [-5.974, -10.303, 23.687], [-10.312, -7.851, 23.686], [-8.866, -10.303, 23.687], [-11.757, -10.303, 23.687], [-8.869, -2.151, 25.96], [-3.087, -2.15, 25.961], [-1.642, -4.603, 25.961], [-5.978, -2.151, 25.961], [-4.533, -4.603, 25.961], [-3.087, -7.056, 25.96], [-7.424, -4.603, 25.961], [-5.978, -7.056, 25.96], [-4.533, -9.51, 25.961], [-8.869, -7.057, 25.961], [-7.423, -9.51, 25.961], [-5.978, -11.963, 25.961], [-10.315, -9.509, 25.961], [-8.869, -11.963, 25.961], [-11.76, -11.962, 25.96], [-0.198, -0.492, 28.234], [-3.088, -0.492, 28.234], [-1.643, -2.944, 28.234], [-5.98, -0.492, 28.234], [-4.534, -2.944, 28.234], [-3.089, -5.398, 28.233], [-7.425, -2.944, 28.234], [-5.98, -5.398, 28.233], [-4.534, -7.85, 28.233], [-8.871, -5.398, 28.234], [-7.425, -7.85, 28.234], [-5.98, -10.304, 28.235], [-10.316, -7.85, 28.232], [-8.87, -10.303, 28.234], [-11.761, -10.304, 28.235], [-1.643, -1.304, 29.438], [-4.534, -1.304, 29.438], [-3.088, -3.756, 29.437], [-7.425, -1.304, 29.438], [-5.98, -3.757, 29.436], [-4.534, -6.21, 29.437], [-8.87, -3.757, 29.437], [-7.425, -6.21, 29.437], [-5.979, -8.664, 29.436], [-10.316, -6.21, 29.436], [-8.87, -8.664, 29.438], [-7.425, -11.116, 29.437], [-3.088, -8.664, 29.436], [-10.315, -11.116, 29.437], [-4.534, -11.116, 29.438], [-8.87, -2.116, 30.642], [-3.088, -2.116, 30.642], [-1.642, -4.57, 30.642], [-5.978, -2.116, 30.642], [-4.533, -4.568, 30.641], [-3.088, -7.024, 30.639], [-7.424, -4.57, 30.642], [-5.979, -7.024, 30.64], [-4.532, -9.477, 30.642], [-8.87, -7.022, 30.64], [-7.423, -9.478, 30.642], [-5.979, -11.928, 30.644], [-10.315, -9.477, 30.642], [-8.869, -11.928, 30.642], [-11.76, -11.929, 30.641], [-0.194, -0.457, 32.924], [-3.091, -0.458, 32.926], [-1.642, -2.903, 32.919], [-5.98, -0.455, 32.919], [-4.533, -2.906, 32.918], [-3.086, -5.37, 32.909], [-7.428, -2.903, 32.915], [-5.979, -5.368, 32.908], [-4.534, -7.821, 32.914], [-8.873, -5.367, 32.908], [-7.428, -7.82, 32.912], [-5.976, -10.274, 32.918], [-10.318, -7.827, 32.914], [-8.868, -10.271, 32.92], [-11.759, -10.274, 32.92]]}}], "notes_on_the_results": {"notes": ["at electron barriers under 0.20 eV the Fermi level is inside r²SCAN's own conduction band, whose electrons may hold the barrier up", "at hole barriers under −0.07 eV the Fermi level is inside r²SCAN's own valence band, whose holes may hold the barrier up", "a negative interface energy may mean that the two crystals gain by reacting, or may come from where a free chemical potential was put in its range. The barrier is that of the arrangements found, and another search could give a different one", "the search could add or remove atoms at the chemical potentials given, as if from a reservoir, and the interface energy includes what that gained; had the two crystals been their only source, with pure elements left over, the same cells would give 1.50 J/m², or less if those elements reacted in turn", "the calculated gap is 0.2 to 0.4 eV narrower than the measured one"]}, "run_times": ["structure search with the learned potential PET-MAD, 3 runs (202 to 319 atoms): 848 to 1,397 s each on 16 vCPUs (AMD EPYC, Intel Xeon).", "r²SCAN relaxation in our DFT code (202 atoms): 483 s on 16 vCPUs (AMD EPYC).", "r²SCAN single point in our DFT code (202 atoms): 1,253 s on 60 vCPUs (Intel Xeon).", "r²SCAN relaxation in our DFT code, 2 runs (237 to 319 atoms): 393 to 626 s each on 60 vCPUs (Intel Xeon).", "r²SCAN single point in our DFT code, 2 runs (237 to 319 atoms): 548 to 762 s each on 60 vCPUs (Intel Xeon)."]}